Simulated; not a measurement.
{"series": "Knocking Al, kicked with any ligands of its own, off bare Al(111), along the normal, after a modification (24 in the cell, or 29.0 per nm²)", "what_changes": "the modifier, and with it the site", "about": "These values are gathered from the members' own records, and the series may have further members that aren't given here. A pair of members is compared in the methods that have both. The methods disagree on it if two put it in opposite orders, each by more than any stated margin, and it's otherwise too close to tell if one is within that margin. Signs are counted likewise. A percentage is null where the mean size is within the margin. Agreement between methods doesn't show that they're right.", "quantities": [{"quantity": "the least kick that takes it off, in eV", "methods_and_checks": ["Molecular dynamics in r²SCAN in VASP, on few k-points, with each threshold found to within 3%. Where surfaces are compared, each has one site, chosen for its few bonds to the host, and beside a foreign atom if any is. It needn't be the easiest site. A group's atoms all get the same velocity, and the threshold for a recoil of just one of them could be quite different. A sample was searched again in other functionals. Three thresholds in r²SCAN were checked against electron-beam damage. A threshold's largest part is the energy to free an atom, which was checked by 24 elements' cohesive energies, without zero-point or spin–orbit terms. In r²SCAN those are a mean of 0.36 eV (6%) off, and the differences between elements 0.51 eV (25%), of which 94% have the right sign. The three thresholds meet the marks that were set beforehand, but those differences miss theirs, of 20%, so a comparison between elemental solids is rough."], "members": [{"member": "added F: Al from atom 72, with 9 bonds to Al and F", "note": "It probably has to squeeze past another atom.", "r²SCAN": 22.1}, {"member": "added H: Al from atom 38, with 7 bonds to Al and H", "note": "AlH₃ leaves.", "r²SCAN": 6.23}]}, {"quantity": "the frozen removal energy, in eV", "methods_and_checks": ["In VASP, on few k-points. The energy to take the kicked atoms far away with every atom frozen, theirs and the slab's, as single points on the r²SCAN structure. The slab and the free atoms are each neutral, and each the lowest that a few starting spins led to. The other methods start from r²SCAN's electronic states, and only rVV10 has long-range dispersion. Nothing relaxes, so it's more than a desorption energy. It can't be measured."], "members": [{"member": "added F: Al from atom 72, with 9 bonds to Al and F", "r²SCAN": 17.63, "r²SCAN+rVV10": 17.8, "PBEsol": 16.88, "RPBE": 15.24}, {"member": "added H: Al from atom 38, with 7 bonds to Al and H", "r²SCAN": 7.53, "r²SCAN+rVV10": 7.66, "PBEsol": 7.21, "RPBE": 6.53}], "agreement": {"margin": 0.1, "all methods": {"on_each_member's_sign": {"agree": 2, "disagree": 0}, "on_each_pair's_order": {"agree": 1, "disagree": 0}}, "r²SCAN+rVV10 against r²SCAN": {"on_each_member's_sign": {"agree": 2, "disagree": 0}, "on_each_pair's_order": {"agree": 1, "disagree": 0}, "mean_difference": 0.15, "mean_absolute_difference_as_percent_of_the_mean_size": 1.2, "mean_absolute_difference_in_changes_between_members_as_percent_of_their_mean_size": 0.4}, "PBEsol against r²SCAN": {"on_each_member's_sign": {"agree": 2, "disagree": 0}, "on_each_pair's_order": {"agree": 1, "disagree": 0}, "mean_difference": -0.535, "mean_absolute_difference_as_percent_of_the_mean_size": 4.3, "mean_absolute_difference_in_changes_between_members_as_percent_of_their_mean_size": 4.3}, "RPBE against r²SCAN": {"on_each_member's_sign": {"agree": 2, "disagree": 0}, "on_each_pair's_order": {"agree": 1, "disagree": 0}, "mean_difference": -1.69, "mean_absolute_difference_as_percent_of_the_mean_size": 13.5, "mean_absolute_difference_in_changes_between_members_as_percent_of_their_mean_size": 13.8}}}]}